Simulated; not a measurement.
{"material": "amorphous Si₀.₉Hf₀.₁O₂ on monolayer MoTe₂", "family": "amorphous insulators on monolayer channels", "design": {"channel": "MoTe2", "host": "Si", "guest": "Hf", "share": 0.1, "nitrogen": 0}, "what": "one periodic stack of amorphous Si₀.₉Hf₀.₁O₂ and monolayer MoTe₂, with two interfaces", "formula": "Hf5Mo12H8O108Si47Te24", "method": "A stack is periodic, with one perfect trigonal prismatic sheet of 12 formula units between the two faces of a film of the insulator. The film was melted and quenched alone by the learned potential PET-MAD, with every mass set to 25 u, and four hydrogens on each face, which extra anions balance (two H₂O in an oxide). Restraints kept it within 21 Å, the anions apart, and each hydrogen on an anion near its face. That potential, with D3's dispersion, laid the sheet on the film and set the stack's height. Then r²SCAN+rVV10 relaxed its atoms for up to about eight steps at Γ, and r²SCAN at one other k-point lined up the sheet and the film's middle by the potentials at their atoms. The insulator's edges are medians over 6 cells of the glass alone, which PET-MAD quenched and r²SCAN relaxed. They are from PBE0 with 1/ε∞ of exact exchange, in one snapshot of PET-MAD's zero-point and 300 K vibrations. The sheet is cut from the 2H crystal, as r²SCAN+rVV10 relaxes that. Its edges are the free sheet's in HSE06, each moved as spin–orbit coupling moves r²SCAN's. The code is our DFT code, but for the crystal, the spin–orbit shifts and the glass's ε∞, which are VASP's.", "check_against_measurements": {"summary": "This method failed its check, against 20 barriers for holes by photoemission on MoS₂ and WS₂ of one or more layers. A change of insulator was 1.31 eV off (root mean square), where 0.5 was allowed and predicting no change gives 1.28. The values were 1.0 eV off, and the worst, one each of TiO₂ and ZnO, 2.5 eV. Three changes of channel on silica were 0.95 eV off, against 0.57. Six conduction edges by internal photoemission were from 0.4 eV too low to 1.4 eV too high. These figures are from before hydrogen was tethered to the anions in the melt. The channel's gap, which the barrier for electrons subtracts, is unchecked, as are the density, the permittivity and the bonds.", "properties": {}}, "caveats": ["The barriers rest on the dipoles of the film's faces, which the potential and the assumed amount of hydrogen set, and the standard errors leave that out. The potential feels no long-range field, and nothing keeps a film unpolarised. So a stack's barriers are for the film's middle, between faces whose own can differ by 2 eV. An insulator that is grown on a sheet may meet it quite differently, and its screening of the sheet's gap isn't included.", "A stack has a gap if r²SCAN gives it over 0.3 eV at its one k-point. The others are averaged in, and the mean is unsound if they are the majority.", "By our own rule, a cell is partly crystallised if its cations' strongest Bragg peak is over half a perfect crystal's. Glassy ones have 0.15 to 0.4 of it, and some lie between.", "The hybrid's gaps of these glasses can miss those of real films by about 2 eV either way. Silica's is 9.9 eV against a measured 8.9 (Afanas'ev and Stesmans, 2000).", "The quick quench leaves defects in some films, such as molecules of water, or silicon with under four anions."], "against_photoemission": "This very pair wasn't compared. In the check's SiO₂ on multilayer MoTe₂, the insulator's conduction edge over the channel's valence edge is 0.28 eV below one group's measured value. This design may miss by another amount.", "this_stack": {"electron_barrier_ev": 1.957, "hole_barrier_ev": 5.801, "r2scan_gap_at_one_k_point_ev": 1.511}, "mean_of_all_stacks": {"electron_barrier_ev": 2.294, "hole_barrier_ev": 5.465, "percent_with_a_gap": 100.0}, "partly_crystallised": false, "strongest_bragg_peak_of_the_cations": 0.176, "closest_pair_across_without_hydrogen": {"atoms": "Te–O", "angstrom": 3.16}, "hydrogens_on_no_anion": 0, "quench_ps": 13.8, "structure_from_learned_potential": {"lattice_angstrom": [[12.271, 0.0, 0.0], [-6.135, 10.627, 0.0], [0.0, 0.0, 28.533]], "sites_fractional": [["Mo", 0.1741, 0.6553, 0.0609], ["Te", 0.8408, 0.3192, 0.9973], ["Te", 0.8406, 0.3209, 0.1236], ["Mo", 0.3394, 0.9871, 0.0607], ["Te", 0.0072, 0.6532, 0.9973], ["Te", 0.0056, 0.6521, 0.1228], ["Mo", 0.1728, 0.1538, 0.0608], ["Te", 0.8404, 0.8208, 0.997], ["Te", 0.8394, 0.8185, 0.1225], ["Mo", 0.3426, 0.488, 0.0611], ["Te", 0.0067, 0.1538, 0.9975], ["Te", 0.0057, 0.152, 0.1242], ["Mo", 0.5071, 0.8206, 0.0606], ["Te", 0.1755, 0.4889, 0.9997], ["Te", 0.1742, 0.4872, 0.1233], ["Mo", 0.5063, 0.3205, 0.0606], ["Te", 0.1733, 0.9877, 0.9977], ["Te", 0.1711, 0.9856, 0.1237], ["Mo", 0.6731, 0.6535, 0.0595], ["Te", 0.3395, 0.3203, 0.9978], ["Te", 0.3399, 0.3201, 0.1239], ["Mo", 0.8402, 0.9869, 0.0605], ["Te", 0.5063, 0.6539, 0.9971], ["Te", 0.509, 0.6553, 0.1235], ["Mo", 0.6742, 0.1537, 0.0607], ["Te", 0.3404, 0.8211, 0.9978], ["Te", 0.3404, 0.8208, 0.1239], ["Mo", 0.84, 0.4861, 0.0599], ["Te", 0.5069, 0.1537, 0.9979], ["Te", 0.5067, 0.1538, 0.1234], ["Mo", 0.0063, 0.8196, 0.0601], ["Te", 0.6726, 0.4856, 0.997], ["Te", 0.6742, 0.4881, 0.1228], ["Mo", 0.0063, 0.3191, 0.0609], ["Te", 0.6736, 0.987, 0.9975], ["Te", 0.674, 0.9866, 0.1237], ["O", 0.3095, 0.5041, 0.5717], ["Si", 0.1167, 0.8085, 0.2547], ["O", 0.1069, 0.9647, 0.5641], ["O", 0.7955, 0.2023, 0.7569], ["Si", 0.1609, 0.512, 0.4237], ["O", 0.7672, 0.3451, 0.8176], ["O", 0.6683, 0.796, 0.2569], ["O", 0.5997, 0.808, 0.7725], ["O", 0.0695, 0.985, 0.3699], ["Si", 0.3477, 0.0976, 0.4768], ["O", 0.5347, 0.5832, 0.3043], ["O", 0.3393, 0.0798, 0.5985], ["O", 0.3316, 0.3658, 0.7646], ["O", 0.8913, 0.5294, 0.3956], ["O", 0.2125, 0.5743, 0.7288], ["O", 0.5299, 0.4098, 0.8149], ["O", 0.9433, 0.4422, 0.5221], ["O", 0.744, 0.825, 0.4458], ["Si", 0.9643, 0.9279, 0.5519], ["Si", 0.359, 0.1349, 0.652], ["O", 0.1272, 0.9484, 0.7455], ["O", 0.2648, 0.8698, 0.2407], ["O", 0.7189, 0.3471, 0.3393], ["O", 0.4395, 0.7808, 0.7087], ["Si", 0.4236, 0.0268, 0.3831], ["O", 0.2502, 0.0963, 0.4382], ["Si", 0.6168, 0.2256, 0.447], ["O", 0.7317, 0.2228, 0.4221], ["O", 0.239, 0.1484, 0.6658], ["O", 0.0017, 0.6156, 0.631], ["O", 0.1635, 0.5187, 0.4809], ["O", 0.9275, 0.3702, 0.6054], ["Si", 0.2899, 0.3802, 0.5995], ["O", 0.0705, 0.3798, 0.9018], ["O", 0.6642, 0.6681, 0.5044], ["Si", 0.8652, 0.3066, 0.7971], ["O", 0.1506, 0.2395, 0.5906], ["Si", 0.7982, 0.7465, 0.4755], ["O", 0.0842, 0.6764, 0.2804], ["O", 0.9298, 0.1367, 0.6416], ["O", 0.1002, 0.8593, 0.4383], ["Si", 0.0749, 0.4488, 0.7289], ["O", 0.9005, 0.8979, 0.2185], ["O", 0.6812, 0.8815, 0.8596], ["O", 0.2261, 0.5657, 0.3101], ["O", 0.4118, 0.2358, 0.4983], ["O", 0.504, 0.7763, 0.3232], ["O", 0.2988, 0.2339, 0.842], ["Si", 0.5813, 0.2994, 0.3583], ["O", 0.7542, 0.5927, 0.7861], ["Si", 0.3955, 0.3021, 0.7975], ["Si", 0.9159, 0.3197, 0.5526], ["O", 0.2149, 0.7562, 0.6809], ["Si", 0.8643, 0.7366, 0.778], ["Si", 0.9926, 0.8707, 0.3324], ["O", 0.4992, 0.5252, 0.3952], ["O", 0.631, 0.2292, 0.5942], ["O", 0.1588, 0.3743, 0.818], ["O", 0.4904, 0.1486, 0.3507], ["Si", 0.5362, 0.7051, 0.2821], ["Si", 0.121, 0.7577, 0.6404], ["O", 0.5001, 0.2638, 0.6558], ["O", 0.7163, 0.9691, 0.359], ["O", 0.171, 0.6034, 0.5648], ["O", 0.0982, 0.8921, 0.2946], ["Si", 0.56, 0.8886, 0.5605], ["Hf", 0.1035, 0.1956, 0.6637], ["O", 0.2782, 0.4044, 0.2565], ["O", 0.0237, 0.292, 0.5348], ["O", 0.0277, 0.4014, 0.4045], ["O", 0.9933, 0.7624, 0.805], ["O", 0.8377, 0.0344, 0.2735], ["O", 0.4789, 0.9343, 0.3779], ["O", 0.6595, 0.9273, 0.6022], ["O", 0.0679, 0.6679, 0.4969], ["Si", 0.9188, 0.4649, 0.6425], ["O", 0.2569, 0.9016, 0.8005], ["O", 0.2021, 0.2474, 0.5041], ["Si", 0.0826, 0.2027, 0.5382], ["Si", 0.0512, 0.2907, 0.8574], ["O", 0.9931, 0.4261, 0.776], ["O", 0.2965, 0.9865, 0.5148], ["O", 0.4601, 0.0871, 0.4406], ["O", 0.9864, 0.4426, 0.6874], ["O", 0.5435, 0.0108, 0.5489], ["O", 0.4079, 0.445, 0.4783], ["Si", 0.7703, 0.0706, 0.3143], ["O", 0.071, 0.8483, 0.6594], ["Hf", 0.0492, 0.6846, 0.4312], ["Si", 0.0883, 0.5576, 0.5175], ["Si", 0.169, 0.9769, 0.4045], ["Si", 0.6155, 0.7595, 0.4793], ["Si", 0.6484, 0.543, 0.8276], ["O", 0.769, 0.4176, 0.6506], ["O", 0.4227, 0.7622, 0.5687], ["O", 0.9117, 0.243, 0.8373], ["O", 0.8735, 0.8844, 0.5966], ["O", 0.4811, 0.6777, 0.4538], ["Si", 0.6755, 0.7941, 0.816], ["Si", 0.6417, 0.1603, 0.5487], ["O", 0.7855, 0.1919, 0.5436], ["Si", 0.2964, 0.6869, 0.6909], ["Si", 0.0224, 0.8962, 0.7027], ["O", 0.5112, 0.3687, 0.3356], ["Si", 0.6674, 0.1138, 0.7282], ["O", 0.9144, 0.8242, 0.5101], ["O", 0.8586, 0.2127, 0.3304], ["O", 0.7083, 0.518, 0.8749], ["O", 0.978, 0.0586, 0.5314], ["Si", 0.3049, 0.6298, 0.5857], ["O", 0.6577, 0.1918, 0.6849], ["O", 0.1168, 0.9902, 0.8379], ["O", 0.622, 0.0267, 0.299], ["O", 0.2015, 0.8284, 0.593], ["O", 0.5879, 0.3205, 0.4167], ["Si", 0.2361, 0.9621, 0.5685], ["O", 0.8669, 0.8583, 0.3112], ["O", 0.8171, 0.8286, 0.8], ["Si", 0.2764, 0.5348, 0.2601], ["Si", 0.592, 0.8379, 0.7174], ["O", 0.9528, 0.7386, 0.3611], ["O", 0.6741, 0.8028, 0.6838], ["O", 0.2794, 0.4941, 0.4113], ["Hf", 0.8023, 0.9515, 0.6428], ["Si", 0.1834, 0.313, 0.7716], ["O", 0.416, 0.6461, 0.246], ["Hf", 0.8604, 0.341, 0.3739], ["O", 0.709, 0.5806, 0.3558], ["Si", 0.5716, 0.9196, 0.3411], ["O", 0.6726, 0.9926, 0.7076], ["O", 0.6133, 0.863, 0.5122], ["O", 0.8995, 0.7709, 0.7237], ["Si", 0.8305, 0.6188, 0.3852], ["O", 0.1067, 0.327, 0.7263], ["Si", 0.1233, 0.8952, 0.7991], ["O", 0.6193, 0.2266, 0.5026], ["O", 0.971, 0.4415, 0.3031], ["Si", 0.1491, 0.1333, 0.8347], ["O", 0.5467, 0.0572, 0.7624], ["Si", 0.4126, 0.5328, 0.4354], ["Si", 0.3543, 0.3253, 0.5122], ["Hf", 0.3774, 0.0292, 0.7539], ["O", 0.8355, 0.6652, 0.44], ["O", 0.0248, 0.7912, 0.2123], ["Si", 0.1041, 0.5584, 0.2827], ["O", 0.265, 0.3764, 0.654], ["Si", 0.5582, 0.5145, 0.3471], ["O", 0.6085, 0.6497, 0.8357], ["O", 0.0691, 0.1704, 0.8705], ["O", 0.2748, 0.9569, 0.3765], ["O", 0.1522, 0.5271, 0.2325], ["O", 0.3629, 0.0315, 0.6865], ["Si", 0.8217, 0.8958, 0.2619], ["O", 0.3848, 0.3522, 0.568], ["O", 0.3011, 0.6269, 0.6419], ["O", 0.9858, 1.0, 0.6872], ["O", 0.4037, 0.1932, 0.7702], ["Si", 0.639, 0.2791, 0.647], ["O", 0.1158, 0.162, 0.7816], ["O", 0.1733, 0.6456, 0.4066], ["H", 0.9488, 0.3586, 0.2911], ["H", 0.9692, 0.8368, 0.2158], ["H", 0.3088, 0.9553, 0.23], ["H", 0.2003, 0.3277, 0.2618], ["H", 0.7632, 0.591, 0.8931], ["H", 0.7873, 0.4087, 0.8411], ["H", 0.7013, 0.966, 0.8523], ["H", 0.1556, 0.4435, 0.9088]]}, "structure_after_r2scan": {"lattice_angstrom": [[12.271, 0.0, 0.0], [-6.135, 10.627, 0.0], [0.0, 0.0, 28.533]], "sites_fractional": [["Mo", 0.1867, 0.5912, 0.0621], ["Te", 0.853, 0.245, 0.9971], ["Te", 0.8538, 0.247, 0.1267], ["Mo", 0.3641, 0.9136, 0.0613], ["Te", 0.0206, 0.5799, 0.9966], ["Te", 0.0191, 0.5805, 0.1265], ["Mo", 0.1871, 0.0914, 0.0614], ["Te", 0.8536, 0.7473, 0.9963], ["Te", 0.852, 0.7448, 0.1257], ["Mo", 0.3662, 0.4137, 0.0621], ["Te", 0.0198, 0.0799, 0.9969], ["Te", 0.0202, 0.0794, 0.1269], ["Mo", 0.5104, 0.7365, 0.0619], ["Te", 0.189, 0.4136, 0.0049], ["Te", 0.1877, 0.4136, 0.1211], ["Mo", 0.5105, 0.2363, 0.0614], ["Te", 0.187, 0.9139, 0.0019], ["Te", 0.1863, 0.9135, 0.1199], ["Mo", 0.6866, 0.5898, 0.0608], ["Te", 0.3543, 0.2472, 0.9968], ["Te", 0.3543, 0.2462, 0.1266], ["Mo", 0.8637, 0.9131, 0.0618], ["Te", 0.5199, 0.5803, 0.9966], ["Te", 0.5222, 0.5806, 0.1268], ["Mo", 0.6869, 0.0892, 0.0621], ["Te", 0.3537, 0.7464, 0.997], ["Te", 0.3538, 0.7476, 0.1267], ["Mo", 0.8642, 0.4132, 0.0613], ["Te", 0.5212, 0.0797, 0.9968], ["Te", 0.5198, 0.0796, 0.1265], ["Mo", 0.0092, 0.7357, 0.0611], ["Te", 0.6872, 0.413, 0.0018], ["Te", 0.6874, 0.4136, 0.1206], ["Mo", 0.0096, 0.2355, 0.062], ["Te", 0.6868, 0.913, 0.0024], ["Te", 0.6878, 0.9128, 0.1219], ["O", 0.3032, 0.5239, 0.5717], ["Si", 0.1117, 0.8098, 0.2591], ["O", 0.1039, 0.9784, 0.5628], ["O", 0.7891, 0.2184, 0.7574], ["Si", 0.1678, 0.5249, 0.4183], ["O", 0.7627, 0.3648, 0.8167], ["O", 0.6649, 0.807, 0.2617], ["O", 0.5939, 0.826, 0.7711], ["O", 0.0747, 0.0058, 0.3707], ["Si", 0.3507, 0.1145, 0.4782], ["O", 0.5234, 0.5943, 0.3075], ["O", 0.3351, 0.1015, 0.5983], ["O", 0.3261, 0.3841, 0.764], ["O", 0.8951, 0.5493, 0.3941], ["O", 0.2085, 0.5923, 0.7277], ["O", 0.5254, 0.4293, 0.8145], ["O", 0.9414, 0.4547, 0.5168], ["O", 0.7357, 0.8407, 0.4465], ["Si", 0.9617, 0.944, 0.5509], ["Si", 0.3573, 0.1572, 0.6518], ["O", 0.1252, 0.9707, 0.7463], ["O", 0.2534, 0.8743, 0.2384], ["O", 0.718, 0.3635, 0.3393], ["O", 0.4372, 0.7925, 0.7041], ["Si", 0.4255, 0.0439, 0.3844], ["O", 0.2538, 0.1142, 0.4396], ["Si", 0.6212, 0.2438, 0.447], ["O", 0.7349, 0.241, 0.4213], ["O", 0.2382, 0.1722, 0.6659], ["O", 0.0039, 0.6382, 0.6325], ["O", 0.1633, 0.5274, 0.4756], ["O", 0.9305, 0.3986, 0.6022], ["Si", 0.2857, 0.4011, 0.5997], ["O", 0.0653, 0.4074, 0.9018], ["O", 0.659, 0.6855, 0.5058], ["Si", 0.8608, 0.3261, 0.7968], ["O", 0.1484, 0.2581, 0.5911], ["Si", 0.7906, 0.761, 0.4752], ["O", 0.101, 0.6943, 0.2923], ["O", 0.9282, 0.1572, 0.641], ["O", 0.1021, 0.8745, 0.4386], ["Si", 0.0707, 0.4668, 0.7282], ["O", 0.8926, 0.892, 0.221], ["O", 0.671, 0.896, 0.859], ["O", 0.2226, 0.557, 0.3089], ["O", 0.4124, 0.251, 0.5013], ["O", 0.4949, 0.7894, 0.324], ["O", 0.2954, 0.2536, 0.8414], ["Si", 0.5814, 0.3167, 0.3593], ["O", 0.7519, 0.6115, 0.7869], ["Si", 0.3911, 0.3218, 0.7971], ["Si", 0.9164, 0.3393, 0.5508], ["O", 0.2138, 0.7817, 0.6844], ["Si", 0.8604, 0.7559, 0.7789], ["Si", 0.9958, 0.8906, 0.3334], ["O", 0.5169, 0.5514, 0.3992], ["O", 0.6302, 0.2495, 0.594], ["O", 0.1559, 0.398, 0.8179], ["O", 0.4904, 0.1659, 0.3523], ["Si", 0.5295, 0.7171, 0.2837], ["Si", 0.1214, 0.7808, 0.6425], ["O", 0.4993, 0.2854, 0.655], ["O", 0.7139, 0.98, 0.3581], ["O", 0.1684, 0.6262, 0.5566], ["O", 0.0996, 0.9042, 0.2964], ["Si", 0.5564, 0.9069, 0.5613], ["Hf", 0.1006, 0.2168, 0.6647], ["O", 0.2764, 0.4155, 0.2461], ["O", 0.0243, 0.3099, 0.5345], ["O", 0.0329, 0.4197, 0.3984], ["O", 0.9902, 0.7843, 0.8055], ["O", 0.8361, 0.0446, 0.2728], ["O", 0.4824, 0.9531, 0.3792], ["O", 0.6576, 0.9449, 0.6024], ["O", 0.0622, 0.6733, 0.4843], ["Si", 0.919, 0.4865, 0.6417], ["O", 0.2534, 0.9247, 0.8021], ["O", 0.2024, 0.2622, 0.5052], ["Si", 0.0821, 0.2199, 0.5386], ["Si", 0.0501, 0.3178, 0.8588], ["O", 0.9865, 0.446, 0.7741], ["O", 0.2983, 0.002, 0.5158], ["O", 0.4631, 0.1053, 0.4418], ["O", 0.984, 0.4571, 0.6854], ["O", 0.5425, 0.0306, 0.55], ["O", 0.4085, 0.4584, 0.4787], ["Si", 0.768, 0.0809, 0.313], ["O", 0.0693, 0.8708, 0.6601], ["Hf", 0.0658, 0.7067, 0.4189], ["Si", 0.0855, 0.5701, 0.5094], ["Si", 0.1707, 0.9945, 0.4061], ["Si", 0.6088, 0.7749, 0.4803], ["Si", 0.6449, 0.5622, 0.828], ["O", 0.769, 0.438, 0.6498], ["O", 0.4188, 0.7819, 0.5703], ["O", 0.9118, 0.2674, 0.8365], ["O", 0.8728, 0.9036, 0.5963], ["O", 0.4732, 0.6904, 0.4559], ["Si", 0.6684, 0.8114, 0.8155], ["Si", 0.6426, 0.1796, 0.5492], ["O", 0.786, 0.2091, 0.5451], ["Si", 0.2902, 0.705, 0.6898], ["Si", 0.0195, 0.9164, 0.7039], ["O", 0.51, 0.386, 0.3383], ["Si", 0.6618, 0.1317, 0.728], ["O", 0.9086, 0.841, 0.5091], ["O", 0.8533, 0.2234, 0.3297], ["O", 0.7149, 0.546, 0.8735], ["O", 0.9769, 0.0762, 0.5314], ["Si", 0.2948, 0.6492, 0.5831], ["O", 0.6558, 0.2119, 0.6845], ["O", 0.1104, 0.012, 0.8387], ["O", 0.6198, 0.0391, 0.2985], ["O", 0.2035, 0.8492, 0.5951], ["O", 0.5907, 0.3387, 0.4177], ["Si", 0.2352, 0.9802, 0.5689], ["O", 0.8685, 0.877, 0.3143], ["O", 0.8104, 0.847, 0.7992], ["Si", 0.2742, 0.5434, 0.256], ["Si", 0.5894, 0.8554, 0.7161], ["O", 0.9558, 0.7592, 0.364], ["O", 0.6763, 0.8238, 0.6836], ["O", 0.2854, 0.5026, 0.4086], ["Hf", 0.802, 0.9708, 0.6425], ["Si", 0.1788, 0.3337, 0.7726], ["O", 0.4144, 0.6592, 0.246], ["Hf", 0.8611, 0.3563, 0.3712], ["O", 0.7139, 0.5984, 0.3524], ["Si", 0.5694, 0.9333, 0.3408], ["O", 0.6662, 0.0104, 0.7065], ["O", 0.607, 0.8794, 0.5128], ["O", 0.8975, 0.7907, 0.7244], ["Si", 0.8295, 0.6362, 0.3857], ["O", 0.1024, 0.3456, 0.7264], ["Si", 0.1194, 0.9174, 0.8006], ["O", 0.6238, 0.2461, 0.5026], ["O", 0.9682, 0.4537, 0.3004], ["Si", 0.1445, 0.1558, 0.836], ["O", 0.5388, 0.0746, 0.7609], ["Si", 0.4161, 0.5476, 0.4358], ["Si", 0.3545, 0.3412, 0.5136], ["Hf", 0.3699, 0.0484, 0.7538], ["O", 0.8198, 0.6762, 0.4393], ["O", 0.9996, 0.763, 0.2222], ["Si", 0.108, 0.5695, 0.2841], ["O", 0.2601, 0.3988, 0.6541], ["Si", 0.5614, 0.5333, 0.3486], ["O", 0.6006, 0.6661, 0.8336], ["O", 0.0689, 0.1975, 0.8717], ["O", 0.2762, 0.9714, 0.3785], ["O", 0.1544, 0.5512, 0.2315], ["O", 0.3594, 0.0528, 0.686], ["Si", 0.8189, 0.9037, 0.2631], ["O", 0.3828, 0.374, 0.5692], ["O", 0.275, 0.6437, 0.6389], ["O", 0.9828, 0.0198, 0.6874], ["O", 0.4002, 0.2137, 0.769], ["Si", 0.638, 0.2997, 0.6468], ["O", 0.11, 0.1829, 0.7825], ["O", 0.1908, 0.6623, 0.4006], ["H", 0.9437, 0.3722, 0.2867], ["H", 0.9525, 0.8147, 0.2217], ["H", 0.2672, 0.916, 0.2085], ["H", 0.199, 0.3368, 0.2435], ["H", 0.6723, 0.5167, 0.9032], ["H", 0.7823, 0.4269, 0.8409], ["H", 0.7008, 0.9841, 0.855], ["H", 0.1297, 0.4265, 0.9254]]}, "definitions": "The barrier for holes is the channel's valence edge less the insulator's, and that for electrons is the insulator's conduction edge less the channel's. By our own rule, the glass's valence edge passes over one filled level for every 20 anions, which in oxides usually puts it 0.2 to 0.7 eV under the highest, and with nitrogen can put it further. Its conduction edge passes over up to as many empty levels that are spread over fewer than ten atoms.", "run_times": ["r²SCAN and HSE06 on the channel in our DFT code, 2 runs (3 to 12 atoms): 17 to 235 s each on 16 vCPUs (AMD EPYC, Intel Xeon).", "melt, quench and vibrations of the glass with PET-MAD, 6 runs (114 atoms): 2,569 to 2,647 s each on 4 vCPUs (AMD EPYC).", "r²SCAN relaxation of the glass in our DFT code, 6 runs (114 atoms): 123 to 323 s each on 16 vCPUs (AMD EPYC, Intel Xeon).", "levels of the glass in our DFT code, once with HSE06 and twice with dielectric-dependent PBE0, 6 runs (114 atoms): 223 to 369 s each on 16 vCPUs (AMD EPYC, Intel Xeon).", "melt and quench of the film with PET-MAD, 16 runs (168 atoms): 1,228 to 3,355 s each on 4 vCPUs (AMD EPYC, Intel Xeon).", "relaxation of the sheet on the film with PET-MAD and D3, 16 runs (204 atoms): 530 to 1,029 s each on 4 vCPUs (AMD EPYC, Intel Xeon).", "r²SCAN+rVV10 relaxation of the stack in our DFT code, 16 runs (204 atoms): 97 to 325 s each on 16 vCPUs (AMD EPYC, Intel Xeon)."]}